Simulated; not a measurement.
{"formula": "LiRh2Si", "space_group": "Fm-3m", "property": "orbital make-up of the electronic states", "method": {"name": "r²SCAN, with Löwdin's projections of the states", "program": "our DFT code", "known_error": "In our tests on 61 crystals, our DFT code and VASP agreed within 0.05 eV on a centre and 1 point on a share nine times in ten, but another choice of orbitals often changes a share by 10 to 60% of itself, and typically moves a centre by 0.1 eV, or by 0.3 for an early metal's d and 0.7 for a metal's p."}, "notes": ["Our DFT code projects the states on free atoms' orbitals, made orthogonal by Löwdin's method, and our own script averages over energy, so counts and shares are approximate.", "A shell's centre is the mean energy of the middle 80% of its filled states, over all its element's atoms, and its marks are the means around their 10% and 90% points. Its count includes its share of the bonds, so a formally empty shell has one too.", "Energies are from the Fermi level, and states are counted down to −12 eV, or −17 for Si 3p. A shell may have gaps between its marks, so its centre is a mean and needn't be a level. Weight in a distant band can pull a mark far out, and the centre too.", "Densities of states are of both spins, and are converged to about 5%, except beside narrow peaks and in dips. Those at the Fermi level are averaged over about 0.1 eV, so beside a steep edge they take in its tail.", "The rest of the states lies in shells that aren't named, such as most elements' outer s, or in no orbital, as between the atoms. Most metals' empty p shells aren't projected on, so their neighbours' counts and shares take in part of that weight."], "values": {"filled_shells": {"Rh 4d": {"electrons_per_atom": 8.5, "centre_eV": -2.7, "lower_mark_eV": -5.0, "upper_mark_eV": -1.0}, "Si 3p": {"electrons_per_atom": 2.8, "centre_eV": -4.28, "lower_mark_eV": -5.8, "upper_mark_eV": -1.4}}, "states_at_the_fermi_level_per_eV_per_atom": 0.23, "mean_states_per_eV_per_atom_in_ranges_from_the_fermi_level": {"−1.5 to 0 eV": 0.74, "−0.3 to 0 eV": 0.26, "0 to 0.3 eV": 0.21, "0 to 1.5 eV": 0.18}, "shares_at_the_fermi_level_percent": {"Rh 4d": 68, "Si 3p": 17, "the rest": 16}, "states_at_the_fermi_level_per_eV_per_atom_of_its_element": {"Rh 4d": 0.31, "Si 3p": 0.15}}, "structure": {"cell": {"a": 5.743}, "sites": [["Li", "4a", 0, 0, 0], ["Rh", "8c", 0.25, 0.25, 0.25], ["Si", "4b", 0.5, 0.5, 0.5]], "relaxed_in": "r²SCAN", "starting_structure": "a calculated one from the Materials Project"}, "ground_state": {"method": "r²SCAN", "program": "our DFT code", "energy_above_hull_meV_per_atom": 0, "magnetic_order": "none"}, "notes_on_the_results": {"notes": ["Within 1.5 eV of the Fermi level the density of states, per eV and atom and averaged over about 0.1 eV, is highest (1.23) at −1.10 eV. It stays above half of that from −2.83 to −0.63 eV, which reaches beyond those 1.5 eV. Within 1.5 eV of the Fermi level it is lowest (0.13) at +0.85 eV."]}, "run_times": {"this_property": ["Our DFT code, r²SCAN single point with density of states (4 atoms, 11×11×11 k-mesh, 20×20×20 k-mesh for the density of states): 15 s on 4 vCPUs (Intel Xeon)."]}}